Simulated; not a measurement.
{"formula": "GeTe", "space_group": "R3m", "property": "relaxed structure and ground state", "method": {"name": "PBE", "program": "dft", "in_general": "The crystal is relaxed with density functional theory in a plane-wave PAW code, using PBE, a GGA functional, with spin. DFT starts from a learned potential's guess (PET-MAD or PET-OMat) where that lies near the starting structure, and from the starting structure too where the guess goes far. A few collinear magnetic orders are tried wherever a moment survives, and the relaxation keeps the starting symmetry unless such an order lowers it. All this is at 0 K, for perfectly ordered crystals, without zero-point energy, spin–orbit coupling, a Hubbard U or long-range dispersion forces.", "caveats": ["Spin–orbit coupling, which is left out, may narrow or close this gap. In our tests on 257 tellurides, pooled over methods from PBE and r²SCAN to hybrids and G₀W₀, it took 0.2 eV off the gap in the median, and up to 0.6."]}, "structure": {"cell": {"a": 4.226, "c": 10.923}, "sites": [["Ge", "3a", 0, 0, 0], ["Te", "3a", 0, 0, 0.4683]], "relaxed_in": "PBE", "starting_structure": "a calculated one from the Materials Project", "before_relaxation": {"space_group": "R3m", "cell": {"a": 4.189, "c": 11.037}, "sites": [["Ge", "3a", 0, 0, 0], ["Te", "3a", 0, 0, 0.4634]]}}, "values": {"volume_Å3_per_atom": 28.16, "density_g_per_cm3": 5.9, "formation_energy_eV_per_atom": -0.092, "band_gap_eV": 0.56, "least_direct_gap_eV": 0.76, "magnetic_order": "none"}, "notes_on_the_results": {"notes": ["Relaxed GeTe: space group R3m, 2 atoms in the primitive cell, 28.16 Å³ per atom, 5.90 g/cm³", "Neighbours: Ge has 6 Te (3 at 2.85 and 3 at 3.26 Å). Te has 6 Ge (3 at 2.85 and 3 at 3.26 Å).", "The strongest bonds, judged by their lengths, form a three-dimensional network, which would be layers without the Ge–Te bonds of 3.26 Å or more.", "Formation energy: −0.092 eV per atom, from Ge (space group Fd-3m) and trigonal Te (space group P3_121).", "Magnetism: no moments survive from a start with parallel spins.", "Band gap (PBE): 0.56 eV, indirect, from a point near k = (0.17, 0, 0.76) to the zone-boundary point k = (0.5, 0, 0.5). The least direct gap is 0.76 eV, at the zone-boundary point k = (0.5, 0, 0.5). Spin–orbit coupling, which is left out, may narrow or close this gap. In our tests on 257 tellurides, pooled over methods from PBE and r²SCAN to hybrids and G₀W₀, it took 0.2 eV off the gap in the median, and up to 0.6. Here k is in the reciprocal axes of the conventional cell."]}, "run_times": {"this_calculation": ["PBE single point (2 atoms, 196 k-points, spin-polarised): 3 s on 4 vCPUs (AMD EPYC).", "PBE relaxation, 2 runs (2 atoms): 4 s (7×7×7 k-mesh, 7 steps) and 5 s (9×9×9 k-mesh, 6 steps) on 4 vCPUs (AMD EPYC).", "PBE single point with band energies, 4 runs (2 atoms, 432 k-points): from 3 s (bands at 58 k-points) to 4 s (bands at 62 k-points) on 4 vCPUs (AMD EPYC), summing to 14 s.", "Together these used 1.7 vCPU-minutes."]}}